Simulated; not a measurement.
{"material": "amorphous As₃₈Ge₃₂Se₃₀", "family": "selector and phase-change alloys", "design": {"base": "Se", "second": "As", "second_percent": 38, "third": "Ge", "third_percent": 32, "fourth": null, "fourth_percent": 0}, "nominal_atomic_percent": {"As": 38.0, "Ge": 32.0, "Se": 30.0}, "method": "One cell of this glass, which learned potentials quenched from the melt and DFT then relaxed. One cell's values scatter about the glass's. The melts were cooled under a load, which was chosen to bring six trial glasses near their measured densities. So fast a quench leaves more disorder than a real glass has, and the composition may really crystallise or unmix. VASP then calculated the cells in r²SCAN+rVV10 at one k-point, without spin. A cell counts as relaxed if no force is over 0.15 eV/Å. A learned potential proposes how the ions follow a strain or a field, and directions in which it slides are pinned. That can leave one cell's modulus a fifth too high. The moduli are Voigt's averages, an upper bound. Neighbours are counted within 0.4 Å of the sum of their covalent radii but not across four-membered rings, and their means are over the atoms. The mean bond length averages each kind of bond's median. The formation energy is from the elements' crystals and molecules, whose runs had their own cutoff and k-meshes, with no correction. The electrons' responses are plain r²SCAN's. The spectrum is of independent electrons on a finer mesh, with the empty bands raised by HSE06's shift. Tauc's line is fitted where α is 100,000 to 400,000 per cm. The index is at 1550 nm, from that spectrum alone. The index leaves out the defects' absorption, below the Tauc gap or under 0.25 eV in r²SCAN. A nearly gapless cell's index can be a fifth from the others'.", "check_against_measurements": {"summary": "Against measurements on chalcogenide films and glasses, this method's mean error, and its root-mean-square error in a change, were: density 3% low and 4% (32 cases, and 1 with no value); Young's modulus 14% low and 20% (32 cases); index 7% high and 11% (18 cases); dielectric constant κ 4% high and 24% (8 cases, and 2 with no value); Tauc gap 22% low and 29% (27 cases). Over amorphous materials of all sorts, they were 1% high and 2% for 50 bond lengths, and 1% high and 13% for 53 coordination numbers. Between like materials the Tauc gap did no better than predicting no change. There were too few cases to judge dielectric constant κ. No formation energy or thermal conductivity was compared.", "properties": {"density": {"bar": "met", "least_change_taken_as_resolved": "10%"}, "Young's modulus": {"bar": "missed, with an error in a change of 20%, against a bar of 13% and 44% for predicting no change", "least_change_taken_as_resolved": "22%"}, "refractive index": {"bar": "missed, with an error in a change of 11%, against a bar of 3.5% and 22% for predicting no change", "least_change_taken_as_resolved": "13%"}, "mean bond length": {"bar": "missed, with an error in a change of 2.7% among films, against a bar of 2% and 22% for predicting no change", "least_change_taken_as_resolved": "4%"}, "mean coordination number": {"bar": "missed, with an error in a change of 13% (15% among films), against a bar of 10% and 69% for predicting no change", "least_change_taken_as_resolved": "17%"}}, "failed": {"Tauc gap, between like materials": "an error in a change of 29%, against a bar of 9% and 24% for predicting no change"}}, "atoms_in_the_cell": {"As": 38, "Ge": 32, "Se": 30}, "density_g_per_cm3": 4.756, "youngs_modulus_gpa": 33.357, "mean_coordination": 3.04, "mean_bond_length_angstrom": 2.455, "formation_energy_ev_per_atom": -0.015, "bulk_modulus_gpa": 22.844, "shear_modulus_gpa": 13.272, "failures": [], "structure_from_the_learned_potential": {"cubic_cell_side_angstrom": 13.854, "positions_angstrom": {"As": [[7.785, 7.421, 7.153], [1.194, 3.099, 5.443], [5.337, 3.081, 0.501], [2.364, 4.678, 11.487], [6.267, 4.171, 11.311], [7.038, 12.54, 3.747], [5.898, 8.924, 10.392], [1.756, 12.754, 4.967], [12.69, 3.206, 6.253], [2.442, 3.588, 1.102], [2.848, 9.545, 4.51], [2.024, 0.382, 6.906], [7.348, 10.911, 10.807], [7.774, 13.773, 0.123], [5.598, 5.544, 0.469], [4.091, 1.0, 3.61], [6.46, 0.738, 12.063], [7.904, 0.601, 10.031], [0.182, 12.456, 9.638], [1.105, 3.173, 12.935], [5.713, 6.109, 7.088], [7.335, 8.284, 13.282], [13.744, 13.745, 11.845], [0.577, 10.519, 5.073], [1.246, 11.856, 1.76], [7.833, 5.528, 1.5], [4.704, 12.522, 2.967], [0.277, 4.298, 2.011], [7.469, 3.035, 13.12], [0.4, 0.197, 2.544], [8.679, 10.277, 12.821], [13.348, 2.575, 9.048], [0.655, 6.498, 12.206], [5.584, 12.006, 12.073], [5.92, 2.522, 2.852], [6.915, 11.485, 0.273], [3.952, 11.671, 5.163], [8.998, 6.441, 13.304]], "Ge": [[0.519, 6.435, 0.862], [7.865, 7.667, 9.581], [7.638, 3.038, 9.582], [9.105, 11.477, 8.815], [1.765, 3.257, 9.491], [0.591, 11.628, 13.148], [10.079, 0.347, 13.293], [9.681, 8.001, 4.693], [2.72, 6.424, 7.638], [12.875, 0.548, 0.525], [3.161, 8.771, 6.851], [12.231, 2.291, 11.241], [13.605, 0.38, 7.92], [2.005, 1.043, 12.182], [8.684, 1.428, 5.545], [7.626, 7.983, 1.852], [11.272, 7.736, 13.145], [6.622, 3.85, 7.414], [5.113, 9.766, 8.173], [2.522, 12.952, 8.914], [12.176, 0.68, 5.825], [0.437, 8.964, 11.415], [4.239, 6.674, 2.22], [2.485, 1.246, 1.816], [10.281, 0.63, 10.815], [11.443, 8.436, 7.814], [2.673, 3.943, 7.241], [7.536, 0.713, 2.474], [11.742, 6.454, 4.942], [8.209, 5.669, 11.078], [13.756, 8.568, 8.98], [1.232, 5.13, 4.106]], "Se": [[1.522, 10.038, 8.047], [12.29, 7.34, 1.478], [12.626, 10.121, 12.66], [9.663, 1.275, 3.378], [9.535, 9.199, 2.503], [12.299, 5.954, 11.644], [11.187, 6.151, 7.32], [3.356, 13.799, 13.787], [7.015, 9.666, 6.702], [10.907, 9.803, 5.962], [10.138, 0.825, 7.271], [2.391, 7.885, 1.279], [11.309, 12.546, 0.629], [3.629, 5.364, 4.105], [11.666, 4.169, 4.224], [10.889, 12.231, 10.333], [11.115, 2.225, 0.533], [13.404, 10.615, 2.883], [3.27, 1.282, 10.146], [9.923, 9.026, 9.709], [0.268, 7.131, 4.915], [9.74, 4.174, 9.989], [5.646, 8.428, 3.125], [8.105, 3.751, 5.589], [4.64, 2.568, 6.983], [4.816, 12.115, 8.805], [2.294, 10.398, 11.944], [0.632, 6.319, 8.769], [6.781, 13.83, 5.769], [4.562, 6.263, 9.23]]}}, "structure_relaxed_by_dft": {"cubic_cell_side_angstrom": 13.808, "positions_angstrom": {"As": [[7.812, 7.382, 7.031], [1.165, 2.975, 5.373], [5.326, 3.055, 0.519], [2.332, 4.63, 11.423], [6.304, 4.188, 11.31], [7.055, 12.481, 3.731], [5.933, 8.802, 10.319], [1.888, 12.742, 4.985], [12.637, 3.146, 6.23], [2.414, 3.541, 1.037], [2.74, 9.51, 4.413], [2.099, 0.38, 6.926], [7.274, 10.841, 10.729], [7.688, 13.681, 0.153], [5.667, 5.501, 0.519], [4.054, 0.977, 3.657], [6.33, 0.808, 12.113], [7.733, 0.579, 10.039], [0.288, 12.284, 9.568], [1.048, 3.084, 12.854], [5.741, 6.048, 7.002], [7.306, 8.179, 13.283], [13.607, 13.538, 11.696], [0.592, 10.595, 5.179], [1.022, 11.943, 1.869], [7.892, 5.447, 1.582], [4.728, 12.459, 2.936], [0.26, 4.353, 1.933], [7.492, 2.981, 13.087], [0.206, 0.367, 2.586], [8.58, 10.24, 12.785], [13.254, 2.454, 9.04], [0.641, 6.514, 12.156], [5.512, 11.95, 11.983], [5.87, 2.525, 2.89], [6.744, 11.373, 0.232], [4.016, 11.531, 5.131], [9.043, 6.404, 13.332]], "Ge": [[0.632, 6.503, 0.851], [7.912, 7.583, 9.491], [7.535, 2.977, 9.542], [9.008, 11.407, 8.728], [1.687, 3.193, 9.433], [0.474, 11.659, 13.201], [10.011, 0.387, 13.249], [9.743, 7.973, 4.66], [2.698, 6.306, 7.578], [12.907, 0.835, 0.394], [3.179, 8.614, 6.723], [11.619, 2.783, 11.086], [13.605, 0.294, 7.887], [1.895, 0.921, 12.126], [8.72, 1.373, 5.53], [7.649, 7.907, 1.914], [11.235, 7.95, 13.357], [6.617, 3.797, 7.363], [5.098, 9.629, 8.096], [2.607, 12.909, 8.913], [12.157, 0.573, 5.786], [0.515, 8.979, 11.379], [4.315, 6.607, 2.256], [2.385, 1.234, 1.878], [10.094, 0.681, 10.779], [11.435, 8.442, 7.817], [2.627, 3.829, 7.183], [7.492, 0.727, 2.48], [11.77, 6.427, 4.891], [8.291, 5.643, 11.052], [13.744, 8.552, 8.973], [1.216, 5.051, 4.059]], "Se": [[1.663, 9.901, 8.057], [12.469, 7.547, 1.588], [12.526, 10.119, 12.46], [9.671, 1.256, 3.354], [9.54, 9.218, 2.505], [12.167, 6.314, 11.639], [11.133, 6.179, 7.288], [3.205, 13.68, 0.017], [7.006, 9.622, 6.635], [10.944, 9.792, 5.945], [10.127, 0.652, 7.255], [2.615, 7.837, 1.109], [11.36, 12.659, 0.616], [3.618, 5.232, 4.057], [11.591, 4.16, 4.166], [10.801, 12.27, 10.244], [10.947, 2.398, 0.388], [13.141, 10.781, 3.126], [3.295, 1.227, 10.175], [9.911, 9.047, 9.701], [0.368, 7.067, 4.954], [9.724, 4.097, 9.728], [5.681, 8.346, 3.22], [8.243, 3.72, 5.654], [4.639, 2.521, 6.872], [4.859, 12.0, 8.705], [2.282, 10.4, 12.109], [0.626, 6.276, 8.764], [6.762, 13.796, 5.756], [4.584, 6.118, 9.141]]}}, "run_times": ["melt and quench on a learned NEP in LAMMPS, and an anneal on PET-MAD-S 1.6, 6 runs (100 atoms): 1,274 to 1,627 s each on 4 vCPUs (AMD EPYC).", "r²SCAN+rVV10 relaxation in VASP, 6 runs (100 atoms): 352 to 712 s each on 16 vCPUs (AMD EPYC, Intel Xeon).", "r²SCAN response to a field in VASP, 4 runs (100 atoms): 1,218 to 7,032 s each on 16 vCPUs (AMD EPYC, Intel Xeon).", "r²SCAN+rVV10 force constants in VASP, 3 runs (100 atoms): 343 to 606 s each on 16 vCPUs (AMD EPYC, Intel Xeon).", "r²SCAN+rVV10 elastic constants in VASP, 6 runs (100 atoms): 566 to 1,268 s each on 16 vCPUs (AMD EPYC, Intel Xeon).", "HSE06 levels in VASP, 4 runs (100 atoms): 177 to 228 s each on 16 vCPUs (AMD EPYC).", "r²SCAN optical spectrum in VASP, 4 runs (100 atoms): 362 to 687 s each on 16 vCPUs (AMD EPYC)."]}